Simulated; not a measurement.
{"what": "Modifying a surface, as before an etch: added HCl, on bare Cu₂O(111)", "coverage": "1 HCl molecule in the cell, which is 0.8 per nm², or 1/4 for each (1×1) cell of the unreconstructed face", "series": "The coverage changes, through 1, 3, 6, 9, 12 and 18 in the cell.", "method": "Plane-wave PAW DFT in our DFT code, with a smooth cutoff centred on 570 eV, a Γ-centred 2×2 mesh, a dipole correction, and Gaussian smearing of 0.02 eV, extrapolated to zero. Slabs and gases were relaxed in r²SCAN+rVV10. RPBE, rev-vdW-DF2 and HSE06 are single points on the r²SCAN+rVV10 structures and lattice, and of those only rev-vdW-DF2 has dispersion. The cell keeps the untreated lattice, so a modified layer can be strained. Energies have no zero-point, thermal or spin–orbit terms, and none is a barrier. Each slab's energy had a search for lower electronic states, spin-polarised ones included (a lighter one in HSE06). Each gas is the lowest of a few shapes, in each functional's own lowest spin, which needn't be the measured ground state.", "starting_surface": "Cu₆₄O₃₂, over 124.0 Å². The slab was cut from the bulk crystal, with 4 trilayers, of which the lowest 2 are held. Its back is bare and relaxed. This is the stoichiometric face, whose singly bonded Cu have sunk sideways, 1.6 Å from their sites, and move easily. A face without them may be more stable, and wasn't tried.", "search": "Basin hopping with short anneals, on the learned potentials PET-MAD-XS and PET-MAD-S (1.6), which have no spin, tried 4,244 structures, with the added atoms on the surface, in its bonds and beneath it. The lowest structures with other added elements were also tried here, first on a learned potential. The structure shown was missed by this coverage's own search, and made from the lowest with another element in the added one's place. The surface's own atoms could move, but none was added or lost. A structure didn't count if a molecule had come off (but for a hydride that hydrogen bonds hold), if two like added atoms had bonded, if one lay among the held atoms, or if it stood over 6 Å above the starting top. DFT calculated 17 of them and relaxed 11, with PET-MAD-S choosing the optimiser's steps. DFT ranked them without spin, apart from the few that had a search for lower states, and then tried 7 of the others again with spin. The lowest in this cell needn't be the real surface's form, nor one that it can reach.", "known_errors": "This surface's values haven't been checked against measurements. On elemental metals, r²SCAN+rVV10 overbound 14 measured adatoms by a mean 12% of their bonds (0.41 eV), and RPBE erred by 5%. Against nine measured enthalpies of reactions among main-group gases, the bare electronic energies were off by a mean 2% (0.16 eV) in r²SCAN+rVV10, 8% in RPBE, 5% in rev-vdW-DF2 and 2% in HSE06. Against four of tungsten's fluorides, which also lack spin–orbit coupling, r²SCAN+rVV10 overbound by a mean 7% (0.9 eV). Removal energies haven't been checked against measurements, and aren't etch rates. They can jump by several eV between coverages, with how well the hole heals. Of about 1,600 whose remaining atoms another calculation also reached, a fifth were over 10% lower with the rest in its lowest known form. RPBE's removal energies can be far below the others'. In one test each on Si, TiN and HfO₂, relaxing the slabs in RPBE at its own volume raised them by 1, 5 and 19% (up to 0.65 eV), which closed under a fifth of that difference. A second search, twice as hard and from another seed, ended over 0.05 eV a cell above or below the first in 3 of 78 plain overlayers, and in 33 of 76 rebuilt layers. Those 33 differed by a median 3% of the mean reaction energy (0.04 eV), and four by over 10%. On the same structures and one k-point, VASP differed from our DFT code by a mean 0.7% in both 173 reaction energies (0.01 eV) and 100 removal energies (0.03 eV). Lower structures can still have been missed. A rebuilt layer's shift of levels depends on the structure that its search ended in, which all the methods share. In 76 such layers a second search moved it by a mean 22% (0.24 eV) in r²SCAN+rVV10, and by up to 2 eV, with a change of sign. It moved 78 plain overlayers' shifts by a mean 4%, and seven of those by 0.05 to 0.5 eV. ", "doubts": ["Some of these results are doubtful; see the notes after them."], "lowest_structure_in_r²SCAN+rVV10": "Back bonds broken in the cell: 10. Added atoms that lie beneath a neighbour, other than H on N, O or a halogen: 0. Atoms other than H, N, O, S and halogens that lie over 1.2 Å from the starting places that they best match: 4 Cu (up to 2.6 Å; 1 lifted by over 1.5 Å, and at most 1.5). Still whole: 0 of the 1 HCl. New bonds among the surface's own atoms: 13 Cu–Cu and 2 Cu–O.", "reaction_energies_eV (negative is downhill)": [{"reaction": "HCl(g) → HCl(surface, split or whole)", "mean_from_the_starting_surface": {"r²SCAN+rVV10": -2.26, "RPBE": -1.97, "rev-vdW-DF2": -2.13, "HSE06": -1.46}, "methods_on_its_sign": "they agree"}], "taking_off_an_atom": {"about": "The energy to take one atom of the surface into the gas, alone or with ligands from within 5 Å. PET-MAD-S ranked up to 12 unlike atoms that have enough within that reach, mostly with only their own and the nearest others, and DFT relaxed what the easiest of those left behind. That had no further search, so each value is an upper bound on its reaction's energy in this cell. A lone atom was taken from a modified site. Bonds and moves are net changes, since a like atom can drop into the hole. Only these products were tried.", "from_this_surface": [{"leaves_as": "CuCl(g)", "its_unpaired_electrons_in_r²SCAN+rVV10": 0, "energy_eV": {"r²SCAN+rVV10": 3.76, "RPBE": 2.14, "rev-vdW-DF2": 3.13, "HSE06": 2.98}, "methods_on_the_sign": "they agree", "bonds_cut": {"Cu–O": 1, "Cu–Cu": 4, "Cu–Cl": 1}, "its_ligands": "It had 1 of its 1 ligand already.", "atoms_tried": 10, "largest_move_of_the_rest_Å": 0.66, "doubts": ["Some of these results are doubtful; see the notes after them."], "notes_on_the_results": {"doubts": ["It has little or no gap in r²SCAN+rVV10, and the mesh was chosen for a slab with one.", "In r²SCAN+rVV10 the program warned of: unconfirmed state.", "In RPBE the program warned of: unconfirmed state.", "In rev-vdW-DF2 the program warned of: unconfirmed state."]}}]}, "the_modified_layer": {"about": "All in r²SCAN+rVV10, as means over each group. For the surface's own atoms, two numbers are the values before and after the modification. Bonds are judged by distance. A back bond joins two of the starting surface's atoms, other than H and terminal groups, and counts as broken once it's 25% longer or another atom has gone into it. ICOHP (more negative for a stronger covalent bond, and not a bond energy) and the bond order ICOBI come from our DFT code's own, still provisional projection, and compare only between bonds of the same elements. Bader's charges are left out where their basins are in doubt. Löwdin's depend on the projection, and show only trends.", "added_atoms": [{"atoms": "1 Cl, bonded to 2 Cu", "height_over_those_Å": 1.27, "Bader_charge_e": -0.53, "Löwdin_charge_e": -0.43, "Cl–Cu": {"length_Å": 2.184, "ICOHP_eV": -2.35, "ICOBI": 0.35}}, {"atoms": "1 H, bonded to 1 O", "height_over_those_Å": 0.38, "Bader_charge_e": 0.58, "Löwdin_charge_e": 0.42, "H–O": {"length_Å": 0.965, "ICOHP_eV": -9.33, "ICOBI": 0.8}}], "lowest_and_highest_added_atom_over_the_starting_top_Å": [1.38, 1.47], "mean_distance_to_the_nearest_like_added_atom_Å": {"Cl": 11.96, "H": 11.96}, "the_surface's_atoms": [{"atoms": "1 Cu, bonded to 1 Cl of the added atoms", "rise_Å": 0.53, "Bader_charge_e": [0.32, 0.57], "change_of_Löwdin_charge_e": 0.16, "back_bonds_an_atom": {"before": 5.0, "kept": 4.0, "broken": 1.0, "new": {"Cu": 2.0}}, "kept_back_bonds": {"to": "Cu, O", "length_Å": [2.37, 2.664], "ICOHP_eV": [-1.27, -0.95], "ICOBI": [0.213, 0.13]}}, {"atoms": "1 lifted Cu, bonded to 1 Cl of the added atoms", "rise_Å": 1.52, "Bader_charge_e": [0.65, 0.6], "change_of_Löwdin_charge_e": -0.04, "size_of_the_Hirshfeld_moment_μB": [0, 0.16], "back_bonds_an_atom": {"before": 4.0, "kept": 2.0, "broken": 2.0, "new": {"Cu": 1.0}}, "kept_back_bonds": {"to": "Cu, O", "length_Å": [2.088, 2.263], "ICOHP_eV": [-2.32, -1.51], "ICOBI": [0.349, 0.225]}}, {"atoms": "1 O, bonded to 1 H of the added atoms", "rise_Å": 1.11, "Bader_charge_e": [-1.08, -1.14], "change_of_Löwdin_charge_e": 0.13, "back_bonds_an_atom": {"before": 3.0, "kept": 1.0, "broken": 2.0, "new": {"Cu": 1.0}}, "kept_back_bonds": {"to": "Cu", "length_Å": [1.796, 1.902], "ICOHP_eV": [-3.32, -2.37], "ICOBI": [0.438, 0.319]}}], "broken_back_bonds_in_the_cell": 10, "the_cell's_net_and_summed_absolute_moments_μB": {"after": [0.0, 1.5]}}, "levels_eV": {"about": "The edges are the highest filled and lowest empty levels on the mesh, from the vacuum over the top face. The whole slab's are often states of its untreated back, so the upper half's take only levels with a third or more of their weight above about the starting slab's middle, and can jump by 1 eV or more as a level crosses that share. They are a thin slab's, which may be surface states, and aren't the bulk's ionisation energy or electron affinity.", "edges": {"r²SCAN+rVV10": {"before": {"whole_slab": [-5.18, -4.31], "upper_half": [-5.18, -4.31]}, "after": "little or no gap, with the Fermi level at -5.00"}, "HSE06": {"before": {"whole_slab": [-5.82, -3.77], "upper_half": [-5.82, -3.77]}, "after": {"whole_slab": [-5.62, -5.0], "upper_half": [-5.62, -5.0]}}}, "rise_of_the_vacuum_level_over_the_held_atoms'_potential": {"r²SCAN+rVV10": -0.06, "RPBE": -0.01, "rev-vdW-DF2": -0.05, "HSE06": -0.01}}, "other_structures": {"others_that_r²SCAN+rVV10_relaxed_to_within_0.01_to_0.2_eV_a_cell": 3, "some_with_other_sites_or_bonds (which needn't be the next lowest)": [{"r²SCAN+rVV10_energy_above_this_one_eV_a_cell": 0.04, "added_atoms": "1 Cl bonded to 2 Cu; 1 H bonded to 1 O. Broken bonds of the surface's own: 17. New ones: 23."}, {"r²SCAN+rVV10_energy_above_this_one_eV_a_cell": 0.05, "added_atoms": "1 Cl bonded to 2 Cu; 1 H bonded to 1 O. Broken bonds of the surface's own: 13. New ones: 19."}, {"r²SCAN+rVV10_energy_above_this_one_eV_a_cell": 0.09, "added_atoms": "1 Cl bonded to 2 Cu; 1 H bonded to 1 O. Broken bonds of the surface's own: 11. New ones: 13."}]}, "structure": {"about": "Relaxed in r²SCAN+rVV10, in Cartesian Å, and without its 48 deepest atoms.", "cell": [[11.965, 0.0, 0.0], [-5.982, 10.362, 0.0], [0.0, 0.0, 28.0]], "added": ["H 1.79 6.45 12.05", "Cl 4.68 9.97 11.96"], "others": ["O 2.67 6.56 11.67", "Cu 3.27 8.36 11.47", "O 5.77 3.66 10.49", "O -0.53 3.89 10.37", "O -3.29 9.07 10.21", "Cu 5.32 10.29 9.91", "Cu 7.18 2.72 9.91", "Cu 2.70 5.98 9.90", "Cu 10.05 2.89 9.84", "Cu 5.85 5.32 9.81", "Cu 4.24 3.03 9.77", "Cu 0.98 3.11 9.76", "Cu -0.37 5.57 9.76", "Cu 7.22 8.15 9.70", "Cu 2.62 0.43 9.68", "Cu -1.79 8.28 9.63", "Cu 2.81 10.18 9.55", "O 8.66 1.72 9.52", "O -0.18 7.39 9.52", "Cu 8.40 4.71 9.51", "O 2.59 2.25 9.50", "O 5.70 7.14 9.49", "Cu 1.57 8.18 9.47", "Cu 4.04 8.13 9.25", "O 5.78 0.36 8.27", "O 11.67 0.35 8.13", "O 2.76 5.51 8.11", "O -3.25 5.69 7.92", "Cu 8.72 1.94 7.67", "Cu -0.20 7.31 7.67", "Cu 2.70 2.18 7.66", "Cu 5.81 7.16 7.66", "Cu -1.68 9.93 7.54", "Cu 1.23 9.86 7.53", "Cu 5.77 2.03 7.52", "Cu -0.29 2.10 7.49", "Cu 4.26 4.61 7.48", "Cu 1.22 4.66 7.47", "Cu -4.72 9.96 7.46", "Cu -3.20 7.45 7.42", "Cu 4.20 9.85 7.39", "Cu -1.74 4.77 7.38", "Cu 2.70 7.23 7.36", "Cu 7.21 4.75 7.29", "O 5.74 3.74 6.75", "O -0.28 3.81 6.74", "O -3.19 9.18 6.73", "O 2.67 9.00 6.69"]}, "notes_on_the_results": {"doubts": ["It has little or no gap in r²SCAN+rVV10, and the mesh was chosen for a slab with one.", "In RPBE the program warned of: unconfirmed state.", "In rev-vdW-DF2 the program warned of: unconfirmed state."]}, "run_times": ["r²SCAN+rVV10 relaxation of the starting surface in our DFT code, with other functionals' single points (96 atoms): 4,288 s on 16 vCPUs (Intel Xeon).", "r²SCAN+rVV10 relaxations of a gas in our DFT code, with other functionals' single points, 2 runs (2 atoms): 291 to 339 s each on 8 vCPUs (AMD EPYC).", "relaxations with the treatment undone, on the learned potential PET-MAD-S (1.6): 26 s on 16 vCPUs (Intel Xeon 6975P-C).", "HSE06 single points in our DFT code, from r²SCAN+rVV10's states (96 atoms): 1,711 s on 32 vCPUs (AMD EPYC).", "basin hopping on the learned potentials PET-MAD-XS and PET-MAD-S (1.6), 2 runs (98 atoms): 1,289 to 1,316 s each on 16 vCPUs (AMD EPYC, Intel Xeon).", "r²SCAN+rVV10 relaxations of a coverage's candidates in our DFT code, with other functionals' single points, 3 runs (98 atoms): 8,519 to 28,566 s each on 16 vCPUs (AMD EPYC, Intel Xeon, Intel Xeon 6975P-C).", "relaxations with a learned potential, and not DFT, 2 runs (98 atoms): 1 to 2 s each on one shared H100.", "r²SCAN+rVV10 relaxations of the surfaces that products leave behind, in our DFT code, with other functionals' single points (96 atoms): 20,091 s on 16 vCPUs (Intel Xeon 6975P-C).", "HSE06 single points in our DFT code, from r²SCAN+rVV10's states (96 atoms): 132 s on one H100."]}